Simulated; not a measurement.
{"formula": "BaAlF5", "space_group": "P2_1", "property": "spin–orbit splittings at the band edges", "method": {"name": "r²SCAN with spin–orbit coupling", "program": "dft", "known_error": "In our tests on 11 semiconductors with no atom heavier than tellurium, r²SCAN's split-off energies were typically 5% under the measured ones (in Carrier and Wei, arXiv:cond-mat/0403409), while its gaps are usually too narrow, and its spin splittings have had only one test against measurement (Sakano et al., arXiv:1205.3005)."}, "notes": ["The bands, and so the gap, were made self-consistent with spin–orbit coupling, with no atom moved.", "The remaining notes are on the crystal's structure and ground state.", "A real form can lie above another if it is made at high pressure or temperature. DFT can also misrank two forms, as r²SCAN puts rutile above anatase, and hcp Co above bcc.", "The gap of a halide in r²SCAN is typically 25 to 35% too narrow, by our tests."], "structure": {"cell": {"a": 5.257, "b": 9.672, "c": 7.383, "beta": 91.17}, "sites": [["Ba", "2a", 0.0147, 0, 0.387], ["Ba", "2a", 0.4856, 0.3459, 0.1401], ["Al", "2a", 0.017, 0.6308, 0.0758], ["Al", "2a", 0.4745, 0.2356, 0.6311], ["F", "2a", 0.0128, 0.7593, 0.9019], ["F", "2a", 0.0475, 0.5141, 0.2585], ["F", "2a", 0.2, 0.2453, 0.7953], ["F", "2a", 0.2306, 0.5331, 0.9424], ["F", "2a", 0.2496, 0.0497, 0.0307], ["F", "2a", 0.2475, 0.252, 0.448], ["F", "2a", 0.2735, 0.7369, 0.5279], ["F", "2a", 0.2949, 0.7296, 0.1749], ["F", "2a", 0.4407, 0.0555, 0.6376], ["F", "2a", 0.4882, 0.4171, 0.6588]], "relaxed_in": "r²SCAN", "starting_structure": "a measured one from the Crystallography Open Database"}, "values": {"r²SCAN_gap_without_the_coupling_eV": 8.47, "r²SCAN_gap_with_the_coupling_eV": 8.48, "valence_top_at": "Γ", "conduction_bottom_at": "Γ", "valence_spin_splitting_meV": 0, "valence_spin_splitting_coefficient_α_eV_Å": "under 0.05", "conduction_spin_splitting_meV": 0, "conduction_spin_splitting_coefficient_α_eV_Å": "under 0.05"}, "ground_state": {"method": "r²SCAN", "program": "dft", "energy_above_hull_meV_per_atom": 9, "magnetic_order": "none"}, "notes_on_the_results": {"notes": ["Without the coupling, neither edge is a threefold level that lies clear of the other bands, so no split-off energy is given.", "Spins at the valence edge: the band's two branches lie within 1 meV of each other. Near Γ they have no splitting that is linear in k, or one with a coefficient under 0.05 eV Å. The fit gives about 0.019, which is too small to be resolved here.", "Spins at the conduction edge: the band's two branches lie within 1 meV of each other. Near Γ they have no splitting that is linear in k, or one with a coefficient under 0.05 eV Å. The fit gives about 0.025, which is too small to be resolved here.", "The remaining notes are on the crystal's structure and ground state.", "The crystal lies 9 meV per atom above another structure of this formula, a measured one (COD 1000129) in space group P2_12_12_1."]}, "run_times": {"this_property": ["r²SCAN+SOC single point with band energies (28 atoms, 24 k-points, with a search for the band edges over many further k-points): 2.4 min on 16 vCPUs (AMD EPYC)."]}}